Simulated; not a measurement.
{"formula": "ScTaIr6", "space_group": "P4/mmm", "property": "relaxed structure and formation energy", "method": {"name": "r²SCAN", "program": "dft", "known_error": "On alloys and other crystals with few anions or none in our tests, it missed measured formation enthalpies by 0.05 eV per atom and volumes by 1.5% on average. Its competing phases and elements may have used one too. Put on one zero, their energies agreed within 0.13 meV per atom in nine of ten, but about one magnetic run in fifty ended in another state."}, "notes": ["A learned potential took the relaxation's first steps, and DFT finished it. No distortion of lower symmetry was looked for, except any that an order of spins or orbitals brings, so the crystal may be unstable against one.", "The values with spin–orbit coupling rest on a further run, with no atom moved. All the others leave it out.", "The hull is built from a list of measured and predicted phases of these elements, in the same method. Most of those were relaxed by a learned potential and then loosely by DFT, which in a few left the potential's cell as it was.", "In our tests the cohesive energies of 22 transition metals missed by 0.4 eV per atom on average, and a compound carries its elements' errors in proportion.", "The states at the Fermi level are averaged over about 0.1 eV.", "A label such as Ir1 counts that element's sites, in the structure's order.", "Our list of phases has no other structure of this formula, so none was compared."], "values": {"formation_energy_eV_per_atom": -0.723, "energy_above_hull_meV_per_atom": 0, "cohesive_energy_eV_per_atom": 7.56, "band_gap_eV": 0.0, "states_at_fermi_level_per_eV_per_atom": 0.71, "unenhanced_sommerfeld_coefficient_mJ_per_K2_per_mol_of_atoms": 1.68, "density_g_per_cm3": 19.18, "volume_Å3_per_atom": 14.92, "magnetic_order": "none", "formation_energy_with_spin_orbit_eV_per_atom": -0.717, "band_gap_with_spin_orbit_eV": 0.0, "states_at_fermi_level_with_spin_orbit_per_eV_per_atom": 0.73, "dimensions_of_bonding": 3, "is_polar": false, "nearest_neighbours_Å": {"Ir–Ir": 2.73, "Ta–Ir": 2.73, "Sc–Ir": 2.77}, "neighbours": {"Sc": "12 Ir (4 at 2.77 and 8 at 2.79 Å) [cuboctahedron]", "Ta": "12 Ir (8 at 2.73 and 4 at 2.77 Å) [cuboctahedron]", "Ir1": "4 Sc at 2.77 Å and 8 Ir at 2.79 Å [cuboctahedron]", "Ir2": "8 Ir at 2.73 Å and 4 Ta at 2.77 Å [cuboctahedron]", "Ir3": "2 Ta at 2.73 Å, 8 Ir (2 at 2.73, 4 at 2.77 and 2 at 2.79 Å) and 2 Sc at 2.79 Å [cuboctahedron]"}, "shortest_distances_of_other_pairs_Å": {"Sc–Ta": 3.9, "Sc–Sc": 3.91, "Ta–Ta": 3.91}, "lowest_mixture_of_other_formulas": [{"formula": "ScTa2Ir9", "space_group": "P4/mmm", "share_of_atoms": 0.75, "formation_energy_eV_per_atom": -0.741, "structure_is_by_analogy": true}, {"formula": "ScIr2", "space_group": "P6_3/mmc", "share_of_atoms": 0.15, "formation_energy_eV_per_atom": -0.848, "structure_is_from": "OQMD"}, {"formula": "ScIr7", "space_group": "Fm-3m", "share_of_atoms": 0.1, "formation_energy_eV_per_atom": -0.389, "structure_is_from": "Alexandria"}], "energy_above_that_mixture_meV_per_atom": -2}, "structure": {"cell": {"a": 3.911, "c": 7.804}, "sites": [["Sc", "1a", 0, 0, 0], ["Ta", "1b", 0, 0, 0.5], ["Ir", "1c", 0.5, 0.5, 0], ["Ir", "1d", 0.5, 0.5, 0.5], ["Ir", "4i", 0, 0.5, 0.2556]], "relaxed_in": "r²SCAN", "before_relaxation": {"source": "a guess, made by putting other elements into another crystal's structure, and relaxing or resizing it with learned potentials", "space_group": "P4/mmm", "cell": {"a": 3.913, "c": 7.817}, "sites": [["Sc", "1a", 0, 0, 0], ["Ta", "1b", 0, 0, 0.5], ["Ir", "1c", 0.5, 0.5, 0], ["Ir", "1d", 0.5, 0.5, 0.5], ["Ir", "4i", 0, 0.5, 0.2544]]}}, "notes_on_the_results": {"notes": ["The formation energy is relative to hcp Sc (ferromagnetic in r²SCAN, unlike the real metal; the moments lower it by about 40 meV per atom), bcc Ta and fcc Ir.", "The ScIr₂ in the mixture lies 37 meV per atom below a measured form, which is in space group Fd-3m (COD 2310175).", "The relaxed crystal is itself among the listed phases, one built by analogy with a form of ScTaPt₆.", "No lower state came from starting with parallel or opposed spins."]}, "run_times": {"relaxation_and_ground_state": ["The learned potential PET-MAD, first guess at the structure, which DFT may not use (8 atoms): 12 s on 4 vCPUs (AMD EPYC).", "r²SCAN single point, 11 runs (8 atoms): from 9 s (294 k-points, light settings) to 28 s (294 k-points, spin-polarised, light settings) on 4 vCPUs (AMD EPYC), summing to 2.9 min.", "r²SCAN relaxation (8 atoms, 294 k-points, 5 steps): 24 s on 4 vCPUs (AMD EPYC).", "r²SCAN single point with band energies (8 atoms, 384 k-points, bands at 186 k-points): 21 s on 4 vCPUs (AMD EPYC).", "r²SCAN single point with density of states (8 atoms, 144 k-points, 1,152-point k-mesh for the density of states): 14 s on 4 vCPUs (AMD EPYC).", "r²SCAN+SOC single point with density of states (8 atoms, 144 k-points, 1,152-point k-mesh for the density of states): 22 s on 16 vCPUs (AMD EPYC).", "Together these used 22 vCPU-minutes."]}}